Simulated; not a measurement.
{"material": "amorphous SiO₂/largely crystalline HfO₂ with an oxide layer of 50% Li and 50% Sr", "family": "dipole layers between amorphous silica and largely crystalline hafnia", "design": {"dopant": "Sr", "codopant": "Li", "share": 50}, "added_cations_1e14_per_cm2": {"Li": 3.63, "Sr": 3.63}, "method": "Learned potentials made this structure. NEP89 quenched the two films, and PET-MAD relaxed them, and then, with every mass set to 25 u, melted the middle of the stack at 5000 K, held it at 3200 K for 4.5 ps, cooled it to 1400 K in 9 ps and then to 100 K, and relaxed it. r²SCAN at 500 eV (PAW, Γ point, dipole correction) then relaxed it for up to 12 steps, towards 0.12 eV/Å. Atoms tagged 0 stayed where the potentials put them, and those tagged 2 moved as one body. The undoped stacks' and crystalline oxides' values were calculated beforehand in the DFT code, with the same PAW files. A threshold shift is the vacuum step of a blank, which is the same stack with a layer of HfO₂, less this stack's.", "check_against_measurements": "This method missed its check: for six elements, differences between mean shifts were 0.32 V off, where 0.25 was allowed and predicting no change gives 0.44. That supports a large change's direction, and not its size. The other quantities are unchecked. No measured shift was compared for Li. Measured with Sr alone, in other stacks: the most negative of five caps of unknown dose (Kirsch et al., Applied Physics Letters, 2008), whose shifts were 0.25 to 0.6 V in size (Sivasubramani et al., VLSI Symposium 2007).", "limits": "There is no silicon channel, gate metal or fixed charge, and the layer was put at the interface by hand. The potentials have no explicit long-range electrostatics. PET-MAD's energies favour large dipoles more than r²SCAN's do, so it probably exaggerates differences between layers. The slab's free faces can set its gap. The melt's height is fixed by an assumed volume for each oxide, which the added thickness mostly repeats.", "note": "This is one small glass. Its step scatters from glass to glass by 0.6 to 1.2 V, depending on the layer, so only the mean of many is a prediction. A state's shares are as the DFT code divides it among the atoms, and another division would give other shares.", "zero_of_the_shifts": "The blank only adds HfO₂ to HfO₂, which should shift nothing, yet its vacuum step lies 0.26 ± 0.05 V from that of the stack with no layer, for an unknown cause. So the zero of these shifts is unsure by about that much, and those from the blank were mostly more negative than the measured ones.", "threshold_shift_of_all_cells_V": {"mean": -0.884, "standard_error": 0.082, "cells": 128, "mean_from_the_stack_with_no_layer": -0.619}, "r2SCAN": {"vacuum_step_hafnia_less_silica_eV": -0.485, "slab_gap_eV": 4.56, "highest_filled_state_shares": {"O": 0.94, "Si": 0.0, "Hf": 0.05, "Li": 0.0, "Sr": 0.0}, "lowest_empty_state_shares": {"O": 0.6, "Si": 0.07, "Hf": 0.19, "Li": 0.05, "Sr": 0.09}, "threshold_shift_V": -1.292, "largest_force_left_eV_per_angstrom": 0.573, "dopants": {"Li": {"effective_coordination_number": 3.2, "oxygen_bond_angstrom": 1.914, "share_of_its_oxygens_on_Si": 0.67, "share_of_its_oxygens_on_Hf": 0.42}, "Sr": {"effective_coordination_number": 4.89, "oxygen_bond_angstrom": 2.523, "share_of_its_oxygens_on_Si": 0.42, "share_of_its_oxygens_on_Hf": 0.74}}, "Si_O_Si_bridges": 42, "oxygens_on_one_Si": 12, "O_O_bonds": 0}, "structure_from_the_learned_potentials": {"cell_angstrom": [10.5, 10.5, 29.0], "elements": "O O Si O Si Si Si O O O O Si O O O O O O O Si O Si O Si O Si Si O O Si O Si O O O O O Si O O Si O Si Si O O Si O O O O Si Si O O O Si O Si O O O O O O O O Si O Si Si O O O O O Hf O O Hf Hf Hf O O Hf O O O O O Hf O O Hf Hf Hf Hf O O O O O Hf O Hf O O O Hf O O O O O O O Hf Hf Hf Hf Hf O Hf Hf O O O O O O Hf O O Hf O O O Hf O O Hf O O O Li Li Sr Sr Li O Sr Li O O O O Sr O", "tags": "10101110010010010110101010010010010000111011101000000100111001110110001011212111111121122221121212111121122121122222111111212111111121111221111111111111111111", "positions_angstrom": [[3.823, 1.277, 10.147], [4.858, 1.587, 7.822], [4.882, 6.741, 9.718], [4.294, 5.002, 6.901], [0.905, 3.23, 11.319], [3.317, 1.75, 11.621], [5.625, 5.568, 14.282], [9.667, 4.363, 6.305], [8.791, 8.791, 8.448], [1.917, 4.33, 10.785], [9.619, 6.216, 7.968], [8.195, 3.984, 6.926], [4.19, 5.563, 10.583], [8.882, 0.385, 5.354], [7.023, 5.058, 6.57], [10.199, 3.213, 10.272], [2.601, 3.229, 6.089], [6.572, 1.024, 13.908], [7.884, 2.478, 10.945], [2.325, 1.642, 6.19], [1.091, 1.066, 14.43], [7.65, 1.052, 6.2], [5.733, 9.153, 13.146], [9.894, 7.629, 8.705], [5.441, 6.532, 12.977], [5.708, 5.776, 7.157], [1.197, 8.036, 6.429], [0.179, 5.833, 12.135], [0.794, 8.129, 8.026], [0.125, 5.529, 6.874], [3.361, 8.22, 12.496], [8.999, 10.402, 8.454], [2.305, 1.253, 7.793], [2.776, 5.46, 12.923], [0.942, 1.291, 5.447], [7.701, 0.554, 7.752], [5.988, 5.991, 8.745], [3.509, 1.893, 8.7], [5.462, 7.804, 10.795], [8.322, 6.934, 12.591], [3.258, 4.736, 11.6], [0.524, 9.231, 5.576], [4.91, 7.964, 12.36], [7.052, 10.11, 13.303], [0.503, 3.354, 12.912], [8.339, 3.732, 8.522], [10.453, 2.061, 13.744], [3.242, 3.494, 8.709], [4.696, 9.592, 7.266], [5.389, 7.23, 6.496], [7.774, 2.646, 6.147], [4.857, 0.524, 6.564], [4.173, 8.086, 7.173], [8.416, 5.104, 10.826], [3.883, 7.493, 8.667], [3.593, 0.827, 5.581], [8.663, 3.667, 10.092], [4.346, 0.737, 15.869], [9.337, 6.362, 11.48], [1.544, 5.079, 7.534], [6.196, 0.616, 5.666], [2.549, 6.364, 17.277], [3.97, 3.246, 11.921], [9.832, 7.39, 10.306], [0.556, 6.672, 5.808], [9.301, 0.454, 9.957], [4.291, 5.439, 15.144], [10.387, 0.167, 5.934], [2.803, 8.039, 6.313], [2.924, 4.26, 7.304], [8.607, 1.028, 11.306], [10.269, 0.291, 7.544], [5.021, 2.764, 20.33], [8.435, 0.972, 20.851], [6.059, 4.525, 21.823], [7.597, 9.721, 19.224], [1.784, 6.271, 22.799], [5.024, 6.278, 20.308], [10.131, 2.826, 17.886], [1.541, 6.204, 19.012], [8.925, 8.172, 18.745], [2.503, 1.102, 16.073], [7.769, 6.255, 19.017], [8.459, 7.958, 20.819], [9.47, 1.022, 22.577], [7.79, 2.825, 19.283], [0.496, 1.094, 19.561], [6.058, 1.024, 21.83], [8.256, 2.772, 22.924], [3.114, 8.023, 22.761], [6.947, 6.277, 21.204], [8.157, 9.31, 14.193], [6.267, 4.2, 13.727], [1.785, 9.768, 22.803], [3.998, 8.03, 20.869], [6.948, 2.773, 21.205], [1.578, 2.742, 19.075], [8.254, 6.267, 22.92], [7.895, 0.909, 17.118], [8.574, 7.775, 16.701], [2.544, 6.268, 20.909], [2.931, 8.19, 19.101], [9.471, 4.523, 22.564], [0.366, 7.859, 19.299], [6.661, 6.149, 17.23], [3.11, 1.02, 22.75], [0.033, 2.764, 21.861], [0.268, 7.848, 14.244], [6.948, 9.774, 21.208], [8.42, 4.634, 20.87], [3.023, 4.459, 18.963], [8.253, 9.768, 22.93], [0.032, 6.27, 21.864], [0.032, 9.768, 21.872], [6.057, 8.024, 21.831], [0.745, 4.518, 23.637], [4.052, 4.519, 20.871], [4.0, 1.027, 20.874], [1.089, 5.987, 13.893], [10.17, 4.255, 16.188], [3.393, 4.691, 16.799], [1.74, 10.082, 16.975], [9.47, 8.023, 22.573], [8.934, 1.105, 18.818], [3.112, 4.524, 22.749], [1.52, 4.684, 15.418], [3.026, 0.956, 18.991], [2.504, 9.808, 20.95], [8.233, 4.528, 16.962], [10.451, 5.598, 17.705], [8.711, 7.323, 14.64], [5.023, 9.79, 20.259], [0.744, 1.023, 23.646], [9.08, 4.449, 18.931], [9.547, 2.546, 14.979], [5.378, 4.634, 17.326], [0.529, 4.427, 19.757], [1.784, 2.77, 22.797], [0.743, 8.017, 23.644], [9.953, 9.854, 18.198], [1.496, 9.804, 19.016], [2.334, 2.822, 17.054], [5.608, 7.746, 17.475], [2.556, 2.758, 20.928], [5.856, 2.625, 12.861], [4.783, 0.272, 14.088], [1.605, 9.642, 12.657], [9.677, 10.243, 15.884], [3.79, 7.656, 17.571], [3.575, 0.75, 12.8], [6.954, 2.702, 15.801], [6.977, 5.5, 12.212], [9.686, 1.163, 12.563], [9.663, 5.521, 14.702], [7.566, 10.41, 11.773], [1.683, 1.79, 11.339], [5.694, 10.117, 17.729], [6.84, 6.343, 15.138]]}, "structure_after_r2SCAN": {"cell_angstrom": [10.5, 10.5, 29.0], "elements": "O O Si O Si Si Si O O O O Si O O O O O O O Si O Si O Si O Si Si O O Si O Si O O O O O Si O O Si O Si Si O O Si O O O O Si Si O O O Si O Si O O O O O O O O Si O Si Si O O O O O Hf O O Hf Hf Hf O O Hf O O O O O Hf O O Hf Hf Hf Hf O O O O O Hf O Hf O O O Hf O O O O O O O Hf Hf Hf Hf Hf O Hf Hf O O O O O O Hf O O Hf O O O Hf O O Hf O O O Li Li Sr Sr Li O Sr Li O O O O Sr O", "tags": "10101110010010010110101010010010010000111011101000000100111001110110001011212111111121122221121212111121122121122222111111212111111121111221111111111111111111", "positions_angstrom": [[3.874, 1.335, 10.155], [4.858, 1.587, 7.822], [4.879, 6.748, 9.71], [4.294, 5.002, 6.901], [0.893, 3.335, 11.254], [3.258, 1.839, 11.581], [5.591, 5.494, 14.063], [9.667, 4.363, 6.305], [8.791, 8.791, 8.448], [1.846, 4.49, 10.717], [9.619, 6.216, 7.968], [8.195, 3.984, 6.926], [4.204, 5.577, 10.58], [8.882, 0.385, 5.354], [7.023, 5.058, 6.57], [10.147, 3.296, 10.265], [2.601, 3.229, 6.089], [6.522, 1.144, 13.74], [7.886, 2.492, 10.981], [2.325, 1.642, 6.19], [1.07, 1.178, 14.553], [7.65, 1.052, 6.2], [5.589, 9.284, 13.039], [9.894, 7.629, 8.705], [5.228, 6.66, 12.993], [5.708, 5.776, 7.157], [1.197, 8.036, 6.429], [0.005, 5.766, 12.092], [0.794, 8.129, 8.026], [0.125, 5.529, 6.874], [3.235, 8.317, 12.281], [8.999, 10.402, 8.454], [2.305, 1.253, 7.793], [2.659, 5.646, 12.853], [0.942, 1.291, 5.447], [7.701, 0.554, 7.752], [5.988, 5.991, 8.745], [3.509, 1.893, 8.7], [5.478, 7.809, 10.776], [8.191, 7.042, 12.468], [3.172, 4.84, 11.583], [0.524, 9.231, 5.576], [4.786, 8.063, 12.283], [6.942, 10.18, 13.207], [0.56, 3.376, 12.866], [8.339, 3.732, 8.522], [10.487, 2.124, 13.733], [3.242, 3.494, 8.709], [4.696, 9.592, 7.266], [5.389, 7.23, 6.496], [7.774, 2.646, 6.147], [4.857, 0.524, 6.564], [4.173, 8.086, 7.173], [8.295, 5.169, 10.736], [3.883, 7.493, 8.667], [3.593, 0.827, 5.581], [8.614, 3.71, 10.096], [4.294, 0.94, 15.819], [9.224, 6.392, 11.42], [1.544, 5.079, 7.534], [6.196, 0.616, 5.666], [2.476, 6.442, 17.002], [3.811, 3.346, 11.922], [9.83, 7.411, 10.296], [0.556, 6.672, 5.808], [9.325, 0.488, 9.939], [4.383, 4.832, 14.88], [10.387, 0.167, 5.934], [2.803, 8.039, 6.313], [2.924, 4.26, 7.304], [8.649, 1.04, 11.302], [10.269, 0.291, 7.544], [4.839, 2.836, 20.098], [8.253, 1.063, 20.639], [5.877, 4.608, 21.602], [7.438, 9.815, 19.022], [1.602, 6.354, 22.578], [4.852, 6.364, 20.098], [9.937, 2.934, 17.748], [1.442, 6.329, 18.769], [8.763, 8.257, 18.579], [2.473, 1.104, 16.346], [7.599, 6.37, 18.868], [8.268, 8.064, 20.615], [9.288, 1.106, 22.356], [7.602, 2.915, 19.07], [0.353, 1.163, 19.343], [5.876, 1.108, 21.609], [8.073, 2.856, 22.703], [2.932, 8.106, 22.54], [6.765, 6.36, 20.983], [7.972, 9.36, 14.153], [6.455, 4.386, 13.278], [1.603, 9.852, 22.582], [3.828, 8.103, 20.668], [6.766, 2.857, 20.984], [1.32, 2.906, 18.919], [8.072, 6.35, 22.699], [7.798, 1.008, 16.898], [8.375, 7.794, 16.573], [2.382, 6.342, 20.706], [2.742, 8.197, 18.912], [9.289, 4.606, 22.344], [0.192, 7.932, 19.136], [6.497, 6.289, 17.075], [2.928, 1.104, 22.53], [-0.149, 2.848, 21.64], [0.095, 7.963, 14.134], [6.766, 9.858, 20.987], [8.222, 4.706, 20.672], [2.825, 4.564, 18.781], [8.071, 9.852, 22.709], [-0.15, 6.354, 21.643], [-0.15, 9.852, 21.652], [5.875, 8.108, 21.61], [0.563, 4.601, 23.416], [3.881, 4.609, 20.664], [3.821, 1.104, 20.638], [0.958, 6.114, 13.796], [10.06, 4.333, 16.043], [3.269, 4.722, 16.622], [1.605, 9.876, 16.798], [9.288, 8.106, 22.352], [8.782, 1.206, 18.617], [2.93, 4.608, 22.528], [1.389, 4.817, 15.263], [2.849, 1.008, 18.531], [2.346, 9.932, 20.713], [8.099, 4.643, 16.797], [10.348, 5.69, 17.536], [8.545, 7.358, 14.526], [4.847, 9.877, 20.02], [0.562, 1.106, 23.425], [8.894, 4.562, 18.749], [9.444, 2.641, 14.845], [5.192, 4.849, 17.292], [0.324, 4.544, 19.613], [1.601, 2.853, 22.576], [0.561, 8.1, 23.424], [9.785, 9.93, 18.015], [1.289, 9.819, 18.815], [2.04, 2.999, 16.92], [5.424, 7.885, 17.201], [2.391, 2.793, 20.699], [6.386, 2.712, 12.531], [4.681, 0.564, 14.012], [1.534, 9.789, 12.624], [9.626, 10.282, 15.69], [3.607, 7.811, 17.314], [3.414, 0.804, 12.744], [6.816, 2.828, 15.645], [6.767, 5.788, 11.944], [9.743, 1.162, 12.553], [9.533, 5.609, 14.574], [7.588, 10.42, 11.717], [1.652, 1.89, 11.154], [5.632, 10.201, 17.496], [6.695, 6.329, 15.011]]}, "run_times": ["melt and quench of 2 cells with the learned potential PET-MAD, 64 runs (158 atoms): 2,682 to 5,552 s each on 4 vCPUs (AMD EPYC, Intel Xeon).", "r²SCAN relaxation, 128 runs (158 atoms): 75 to 1,528 s each on 16 vCPUs (AMD EPYC, Intel Xeon).", "HSE06 single point, 4 runs (158 atoms): 374 to 922 s each on 16 vCPUs (AMD EPYC, Intel Xeon)."]}